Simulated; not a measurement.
{"formula": "CoPt5Cu4", "space_group": "P4/mmm", "property": "electric field gradients and quadrupole couplings", "method": {"name": "r²SCAN", "program": "dft", "known_error": "These runs use the DFT code's usual PAW data, as the ground state did."}, "notes": ["The gradients are for atoms at rest. Vzz is the tensor's principal value of largest size. A coupling is the size of eQVzz/h, for the isotope's tabulated quadrupole moment Q (Stone, IAEA, INDC(NDS)-0833, 2021). A site's number counts its element's sites in the structure's order.", "Spin–orbit coupling is left out, which can move the gradients at and beside Pt. In our tests it moved some heavy elements' by next to nothing, and Bi's in Bi₂Se₃ by over half.", "At Co, Cu1 and Cu2, a coarser mesh of k-points may change the gradient by up to a quarter, or by 0.04 × 10²¹ V/m² where it is small.", "The gradients are those of the magnetic state, whose order, uneven filling of the orbitals or slight distortion can give a site a gradient or an asymmetry that the structure's symmetry forbids. Where it makes a site's atoms differ, the largest is given. An NQR line leaves out the hyperfine field of that order, which would split it.", "The remaining notes are on the crystal's structure and ground state.", "r²SCAN puts the magnetic metals Cr, Fe and Co too low in energy beside many of their compounds, so one that has been made can seem unstable, most of all where that element is among its competing phases.", "r²SCAN can give a metal moments that are too large, or that the real one lacks, and can choose the wrong order."], "caution": "The crystal's structure or ground state is in some doubt; see the notes after the results.", "values": {"sites": {"Co": {"Vzz_1e21_V_per_m2": -6.98, "asymmetry": 0.0, "isotope": "59Co", "quadrupole_coupling_size_MHz": 70.8, "highest_NQR_line_MHz": 15.2}, "Pt1": {"Vzz_1e21_V_per_m2": 2.85, "asymmetry": 0.0, "Vzz_axis": "along c"}, "Pt2": {"Vzz_1e21_V_per_m2": 11.5, "asymmetry": 0.0, "Vzz_axis": "along c"}, "Pt3": {"Vzz_1e21_V_per_m2": 4.28, "asymmetry": 0.0, "Vzz_axis": "along c"}, "Cu1": {"Vzz_1e21_V_per_m2": -0.49, "asymmetry": 0.0, "isotope": "63Cu", "quadrupole_coupling_size_MHz": 2.6, "highest_NQR_line_MHz": 1.3}, "Cu2": {"Vzz_1e21_V_per_m2": -0.81, "asymmetry": 0.0, "isotope": "63Cu", "quadrupole_coupling_size_MHz": 4.33, "highest_NQR_line_MHz": 2.17}}}, "structure": {"cell": {"a": 2.738, "c": 17.947}, "sites": [["Co", "1a", 0, 0, 0], ["Pt", "1d", 0.5, 0.5, 0.5], ["Pt", "2h", 0.5, 0.5, 0.0991], ["Pt", "2h", 0.5, 0.5, 0.3001], ["Cu", "2g", 0, 0, 0.2008], ["Cu", "2g", 0, 0, 0.4001]], "relaxed_in": "r²SCAN", "starting_structure": "a calculated one from the Alexandria database"}, "ground_state": {"method": "r²SCAN", "program": "dft", "energy_above_hull_meV_per_atom": 18, "magnetic_order": "ferromagnetic", "kind_of_order_is_decided_in_this_method": false}, "notes_on_the_results": {"notes": ["By Löwdin's projections in the DFT code, Pt1's d orbitals hold 9.16 electrons, and dxy + dx²−y² − (dxz + dyz)/2 − dz² is −0.17, with z along the axis of Vzz; Pt2's d orbitals hold 9.09 electrons, and dxy + dx²−y² − (dxz + dyz)/2 − dz² is −0.08, with z along the axis of Vzz; Pt3's d orbitals hold 9.17 electrons, and dxy + dx²−y² − (dxz + dyz)/2 − dz² is −0.15, with z along the axis of Vzz. These counts move charge from anions to cations, so they compare only between sites with like neighbours, and to about 0.03 electron. A positive imbalance makes Vzz more positive, but uneven p orbitals, which aren't counted, often outweigh it.", "The gradient at Pt1, Pt2 and Pt3 is what is left of large parts that cancel.", "We haven't compared a gradient at Pt1, Pt2 and Pt3 with measurement, so the known error doesn't cover it.", "The remaining notes are on the crystal's structure and ground state.", "The magnetic order is undecided, since the lowest states are too close to rank with confidence."]}, "run_times": {"this_property": ["r²SCAN single point with electric field gradients (10 atoms, 2,904 k-points, spin-polarised): 2.5 min on 16 vCPUs (Intel Xeon).", "r²SCAN single point with electric field gradients on a coarser k-mesh as a check (10 atoms, 1,444 k-points, spin-polarised): 2.5 min on 4 vCPUs (Intel Xeon).", "r²SCAN single point (10 atoms, 676 k-points, spin-polarised): 2.3 min on 4 vCPUs (AMD EPYC).", "Together these used 59 vCPU-minutes."]}}